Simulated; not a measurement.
{"formula": "Mg4InGa", "space_group": "P4/mmm", "property": "plasma frequency and Fermi velocity", "method": {"name": "r²SCAN", "program": "The DFT code and BoltzTraP2 26.3.1", "known_error": "In our tests on 28 metals, its plasma frequencies missed the measured ones by 13% in the median and were mostly too high, most of all in the magnets Fe and FeSn, at 1.7 and 2.6 times the measured."}, "notes": ["BoltzTraP2 interpolated the bands from 904 irreducible k-points. The sums over the Fermi surface are at 300 K, without spin–orbit coupling. The plasma frequency is Drude's, unscreened. All electrons are taken to have one mean free path λ, which isn't calculated. Correlations that make electrons heavier are left out."], "values": {"plasma_frequency_eV": 5.32, "rms_fermi_velocity_1e5_m_per_s": 7.96, "resistivity_times_mean_free_path_1e-16_ohm_m2": 14.6, "lowest_plasma_frequency_eV": 4.9, "highest_plasma_frequency_eV": 5.52, "resistivity_times_mean_free_path_along_best_axis_1e-16_ohm_m2": 13.6, "resistivity_times_mean_free_path_along_worst_axis_1e-16_ohm_m2": 17.4}, "structure": {"cell": {"a": 4.62, "c": 6.791}, "sites": [["Mg", "4i", 0, 0.5, 0.269], ["In", "1a", 0, 0, 0], ["Ga", "1d", 0.5, 0.5, 0.5]], "relaxed_in": "r²SCAN", "starting_structure": "a calculated one from the Alexandria database"}, "ground_state": {"method": "r²SCAN", "program": "dft", "energy_above_hull_meV_per_atom": 61, "magnetic_order": "none"}, "notes_on_the_results": {"notes": ["The plasma frequency is 5.52 eV in the ab plane and 4.90 along c, with a root mean square of 5.32. On their own k-mesh, these sums have 0.41 states per eV and atom at the Fermi level.", "The resistivity times λ is 13.6 × 10⁻¹⁶ Ω m² in the ab plane and 17.4 along c, with a harmonic mean of 14.6."]}, "run_times": {"this_property": ["r²SCAN single point with band energies, 2 runs (6 atoms, 294 k-points): 10 s (bands at 144 k-points) and 11 s (bands at 60 k-points) on 4 vCPUs (Intel Xeon).", "r²SCAN single point with band energies, 5 runs (6 atoms, 294 k-points): from 4 s (bands at 354 k-points) to 16 s (bands at 904 k-points) on 16 vCPUs (Intel Xeon), summing to 45 s.", "BoltzTraP2, band interpolation and Boltzmann transport, 4 runs (6 atoms, 4 bands): from 8 s (144 irreducible k-points) to 10 s (904 irreducible k-points) on 4 vCPUs (AMD EPYC), summing to 36 s.", "Together these used 16 vCPU-minutes."]}}